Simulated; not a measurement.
{"formula": "RbNaHg2Br6", "space_group": "R-3", "property": "electric field gradients and quadrupole couplings", "method": {"name": "r²SCAN+rVV10", "program": "dft", "known_error": "These runs use's own PAW data, which differ from the ground state's."}, "notes": ["The gradients are for atoms at rest. Vzz is the tensor's principal value of largest size. A coupling is the size of eQVzz/h, for the isotope's tabulated quadrupole moment Q (Stone, IAEA, INDC(NDS)-0833, 2021).", "Spin–orbit coupling is left out, which can move the gradients at and beside Hg. In our tests it moved some heavy elements' by next to nothing, and Bi's in Bi₂Se₃ by over half.", "We haven't compared a gradient at Hg with measurement, so the known error doesn't cover it.", "The remaining notes are on the crystal's structure and ground state.", "The gap of a halide in r²SCAN+rVV10 is typically 25 to 35% too narrow, by our tests.", "With spin–orbit coupling a gap in r²SCAN+rVV10 is usually too narrow, so it needn't be nearer the real one than the gap without."], "caution": "The crystal's structure or ground state is in some doubt; see the notes after the results.", "values": {"sites": {"Rb": {"Vzz_1e21_V_per_m2": -2.8, "asymmetry": 0.0, "isotope": "87Rb", "quadrupole_coupling_size_MHz": 9.03, "highest_NQR_line_MHz": 4.51}, "Na": {"Vzz_1e21_V_per_m2": 0.037, "asymmetry": 0.0, "isotope": "23Na", "quadrupole_coupling_size_MHz": 0.094, "highest_NQR_line_MHz": 0.047}, "Hg": {"Vzz_1e21_V_per_m2": 0.75, "asymmetry": 0.0, "Vzz_axis": "along c", "isotope": "201Hg", "quadrupole_coupling_size_MHz": 7.02, "highest_NQR_line_MHz": 3.51}, "Br": {"Vzz_1e21_V_per_m2": -16.5, "asymmetry": 0.34, "isotope": "79Br", "quadrupole_coupling_size_MHz": 123, "highest_NQR_line_MHz": 62.7}}}, "structure": {"cell": {"a": 7.08, "c": 24.668}, "sites": [["Rb", "3a", 0, 0, 0], ["Na", "3b", 0, 0, 0.5], ["Hg", "6c", 0, 0, 0.168], ["Br", "18f", -0.0003, 0.343, 0.4348]], "relaxed_in": "r²SCAN+rVV10", "starting_structure": "a calculated one from the Alexandria database"}, "ground_state": {"method": "r²SCAN+rVV10", "program": "dft", "energy_above_hull_meV_per_atom": 47, "magnetic_order": "none"}, "notes_on_the_results": {"notes": ["The remaining notes are on the crystal's structure and ground state.", "The crystal's relaxation moved far from the starting structure."]}, "run_times": {"this_property": ["r²SCAN+rVV10 single point with electric field gradients (10 atoms, 128 k-points): 13 s on 4 vCPUs (Intel Xeon)."]}}